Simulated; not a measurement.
{"formula": "FeOF", "space_group": "P4_2/m", "property": "dielectric response", "method": {"name": "r²SCAN+U (U = 2.5 eV on Fe) finite displacements for the vibrations and the Born charges, by forces and Berry phases, and HSE06 perturbation theory for the electronic permittivity, at 0 K, in its magnetic order", "program": "our DFT code", "known_error": "In our tests of this method on magnetic insulators in which HSE06 gave a value, most of them with a U, the electronic permittivity was typically 5% from the measured one (12 crystals, whose mean errors reached 10%), and the static one typically 7% (15, many measured at room temperature, whose mean errors reached 21%)."}, "notes": ["Perturbation theory here doesn't take r²SCAN with spin, so the electronic permittivity is HSE06's, on the same structure.", "The indices and the reflectance, at normal incidence, hold well below the gap and above the vibrations, and the polarisability is by Clausius and Mossotti's relation. A single permittivity is a mean over directions, and the single index and the reflectance follow from the mean electronic permittivity. The principal indices are listed lowest first, and the birefringence is their spread.", "Tensors have x along a and y in the plane of a and b, and a Born tensor is that of the atom at its site's listed position, with a row for each direction of the field.", "The listed frequencies are harmonic, at Γ and transverse, with each degenerate set given once. Stability away from Γ wasn't calculated.", "The remaining notes are on the crystal's structure and ground state.", "In our tests on oxides, the gap in r²SCAN with a U missed measured ones by 0.5 eV on average, and was about as often too wide as too narrow.", "r²SCAN+U can choose the wrong magnetic order, or give one to a crystal that really has none."], "structure": {"cell": {"a": 6.567, "c": 3.038}, "sites": [["Fe", "4j", 0.2267, 0.2371, 0], ["O", "4j", 0.2596, 0.9515, 0], ["F", "4j", 0.2638, 0.5537, 0]], "relaxed_in": "r²SCAN+U (U = 2.5 eV on Fe)", "starting_structure": "a calculated one from the Materials Project"}, "values": {"static_permittivity": 13.3, "electronic_permittivity": 4.0, "ionic_permittivity": 9.34, "refractive_index": 2.0, "principal_refractive_indices": [1.93, 1.93, 2.135], "birefringence": 0.205, "reflectance_below_the_gap": 0.111, "electronic_polarisability_Å3_per_formula_unit": 3.91, "static_permittivity_tensor": [[11.7, 0, 0], [0, 11.7, 0], [0, 0, 16.6]], "electronic_permittivity_tensor": [[3.73, 0, 0], [0, 3.73, 0], [0, 0, 4.56]], "born_charges_e": [{"site": "Fe", "mean": 3.56, "tensor": [[2.85, 0.01, 0], [0.05, 3.62, 0], [0, 0, 4.21]]}, {"site": "O", "mean": -1.98, "tensor": [[-1.08, 0.06, 0], [0.07, -2.12, 0], [0, 0, -2.74]]}, {"site": "F", "mean": -1.58, "tensor": [[-0.76, 0.04, 0], [-0.01, -2.51, 0], [0, 0, -1.47]]}], "infrared_active_frequencies_cm-1": [223, 225, 265, 333, 402, 446, 699], "permittivity_that_each_adds": [1.15, 2.36, 2.53, 0.61, 0.78, 1.67, 0.25], "other_optical_frequencies_cm-1": [96, 103, 114, 129, 164, 233, 236, 251, 278, 322, 363, 371, 413, 442, 466, 494, 590, 715], "highest_polar_longitudinal_frequency_cm-1": 753}, "ground_state": {"method": "r²SCAN+U", "program": "our DFT code", "energy_above_hull_meV_per_atom": 2, "magnetic_order": "antiferromagnetic"}, "repeats": [{"of": "the dielectric response", "report": ["The electronic permittivity wasn't repeated. ", "VASP calculated the Born charges from Berry phases, and the vibrations at Γ from displacements, in r²SCAN+U, for the crystal as our DFT code relaxed it, in its magnetic order.", "Born charges in e, as means over directions: Fe +3.54 (principal values +2.85, +3.60 and +4.16), O −1.97 (principal values −2.71, −2.13 and −1.09), F −1.57 (principal values −2.47, −1.46 and −0.77).", "Optical vibrations at Γ, without the longitudinal shift, run from 97 to 717 cm⁻¹, and number 33. The lowest one's kinetic energy is 82% Fe and 11% O, and the highest one's 89% O. With our DFT code's electronic permittivity, the highest frequency with the field of a long polar wave is 755 cm⁻¹.", "With our DFT code's electronic part, whose mean is 4.00, VASP's charges and vibrations give a static permittivity of 11.6 in the plane of a and b and 16.2 along c, with a mean of 13.1. The polar vibrations' mean frequency, weighted by what each adds and taken over inverse squares, is 275 cm⁻¹.", "The repeat took the electronic permittivity from our DFT code, so it doesn't test that."]}], "notes_on_the_results": {"notes": ["Of the 9.34 that the ions add to the mean permittivity, 2.53 comes from the vibration at 265 cm⁻¹ (kinetic energy 71% O and 26% Fe), 2.36 from that at 225 cm⁻¹ (78% F and 21% Fe) and 1.67 from that at 446 cm⁻¹ (81% O and 17% Fe). The lowest vibration that adds 0.1 or more is at 223 cm⁻¹ (84% F and 12% Fe), and adds 1.15. The polar vibrations' mean frequency, weighted by what each adds and taken over inverse squares, is 273 cm⁻¹.", "The lowest optical vibration's kinetic energy is 82% Fe and 11% O, and the highest one's 89% O.", "The structure's symmetry forbids piezoelectricity.", "For comparison, the crystal was relaxed again and calculated wholly in PBEsol, with a U of 3.5 eV on Fe. Its volume there is 0.1% smaller. Its gap on the k-mesh is then 2.13 eV. That gives a mean electronic permittivity of 5.17 and a static one of 15.8, with the lowest vibration at 91 cm⁻¹. That relaxation, and any run in PBEsol with phonons or Berry phases, count in this record's times, but not in its values."]}, "run_times": {"this_property": ["Our DFT code, r²SCAN+U finite-difference Γ-point phonons with their ground state (12 atoms, 108 k-points, spin-polarised): 2.6 min on 16 vCPUs (Intel Xeon).", "Our DFT code, r²SCAN+U single point with Berry-phase polarisation, 13 runs (12 atoms, 250 k-points, spin-polarised): 15 to 37 s each on 16 vCPUs (Intel Xeon), summing to 5.2 min.", "Our DFT code, HSE06 single point (12 atoms, 32 k-points, spin-polarised): 11 s on 16 vCPUs (AMD EPYC).", "Our DFT code, HSE06 DFPT permittivity and Born charges with their ground state (12 atoms, 32 k-points, further k-points of its own for the field's response, spin-polarised): 3.6 min on 16 vCPUs (Intel Xeon).", "Our DFT code, PBEsol+U single point, 2 runs (12 atoms, spin-polarised): 9 s (72 k-points) and 20 s (300 k-points) on 4 vCPUs (AMD EPYC).", "Our DFT code, PBEsol+U relaxation (12 atoms, 72 k-points, spin-polarised, 6 steps): 19 s on 4 vCPUs (Intel Xeon).", "Our DFT code, PBEsol+U single point with band energies, 3 runs (12 atoms, 300 k-points, spin-polarised): from 9 s (bands at 54 k-points) to 13 s (bands at 156 k-points) on 16 vCPUs, summing to 33 s.", "Our DFT code, PBEsol+U DFPT Γ-point phonons, permittivity and Born charges with their ground state (12 atoms, 108 k-points, further k-points of its own for the field's response, spin-polarised): 78 s on 16 vCPUs (Intel Xeon).", "Together these used 3.6 vCPU-hours."]}}